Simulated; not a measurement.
{"material": "amorphous SiO₂/largely crystalline HfO₂ with an oxide layer of 50% Pr and 50% Ti, at 3.6×10¹⁴ cations/cm²", "family": "thinner and thicker dipole layers between amorphous silica and largely crystalline hafnia", "design": {"dopant": "Pr", "codopant": "Ti", "share": 50, "cations": 4}, "added_cations_1e14_per_cm2": {"Pr": 1.81, "Ti": 1.81}, "method": "Learned potentials made this structure. NEP89 quenched the two films, and PET-MAD relaxed them, and then, with every mass set to 25 u, melted the middle of the stack at 5000 K, held it at 3200 K for 4.5 ps, cooled it to 1400 K in 9 ps and then to 100 K, and relaxed it. r²SCAN in our DFT code at 500 eV (PAW, Γ point, dipole correction) then relaxed it for up to 12 steps, towards 0.12 eV/Å. Atoms tagged 0 stayed where the potentials put them, and those tagged 2 moved as one body. The undoped stacks' and crystalline oxides' values were calculated beforehand in our DFT code, with the same PAW files. A threshold shift is the vacuum step of a blank, which is the same stack with a layer of HfO₂, less this stack's. The learned potential is poor for open 4f shells, so it melted La in place of Pr, and only the DFT relaxation tells the two apart. There Pr is trivalent, with its 4f electrons held in the core, so their levels are left out of the gap. The blank's layer has as many cations as this one. What HSE06 adds to the blank is taken from a blank with eight. No cell was tested for whether bonds still join the silica to the hafnia.", "check_against_measurements": "At this dose the method failed its check. With La, Al and Y, mean shifts from the blank were 0.165 V off, where predicting no shift gives 0.166, though the three came out in the measured order. From the stack with no layer, which wasn't the check's zero, they were 0.05 V off. The measured values were interpolated or scaled from other doses, and the other elements and quantities are unchecked at this one. No measured shift was compared for Pr. Measured with Ti alone, in other stacks: about +0.25 V for 1 nm of its oxide (Maeng et al., Applied Physics Letters 96, 082905, 2010).", "limits": "There is no silicon channel, gate metal or fixed charge, and the layer was put at the interface by hand. The potentials have no explicit long-range electrostatics. PET-MAD's energies favour large dipoles more than r²SCAN's do, so it probably exaggerates differences between layers. The slab's free faces can set its gap. The melt's height is fixed by an assumed volume for each oxide, which the added thickness mostly repeats.", "note": "This is one small glass. Its step scatters from glass to glass by 0.6 to 1.2 V, depending on the layer, so only the mean of many is a prediction. A state's shares are as our DFT code divides it among the atoms, and another division would give other shares.", "caution": "Some of these results are doubtful; see the notes after them.", "zero_of_the_shifts": "The blank only adds HfO₂ to HfO₂, which should shift nothing, yet its vacuum step lies 0.21 ± 0.05 V from that of the stack with no layer, for an unknown cause. So the zero of these shifts is unsure by about that much, and those from the blank were mostly more negative than the measured ones.", "threshold_shift_of_all_cells_V": {"mean": -0.266, "standard_error": 0.067, "cells": 128, "mean_from_the_stack_with_no_layer": -0.053}, "r2SCAN": {"vacuum_step_hafnia_less_silica_eV": -1.355, "slab_gap_eV": 3.402, "highest_filled_state_shares": {"O": 0.94, "Si": 0.0, "Hf": 0.06, "Ti": 0.0, "Pr": 0.0}, "lowest_empty_state_shares": {"O": 0.25, "Si": 0.0, "Hf": 0.09, "Ti": 0.66, "Pr": 0.0}, "threshold_shift_V": -0.347, "largest_force_left_eV_per_angstrom": 0.098, "dopants": {"Pr": {"effective_coordination_number": 6.03, "oxygen_bond_angstrom": 2.423, "share_of_its_oxygens_on_Si": 0.54, "share_of_its_oxygens_on_Hf": 0.62}, "Ti": {"effective_coordination_number": 3.93, "oxygen_bond_angstrom": 1.826, "share_of_its_oxygens_on_Si": 0.12, "share_of_its_oxygens_on_Hf": 0.75}}, "Si_O_Si_bridges": 45, "oxygens_on_one_Si": 7, "O_O_bonds": 0}, "structure_from_the_learned_potentials": {"cell_angstrom": [10.5, 10.5, 28.0], "elements": "O Si Si O O Si Si O O Si O O Si O O O O O Si O O O O O O O O O Si O O Si O O O Si Si O O O Si O O O Si O O Si O O Si Si Si O Si O O O O Si O O Si Si Si O Si Si O O O O O O Hf O Hf Hf O O O O Hf Hf O Hf O O O O O O Hf Hf O O Hf Hf O O Hf O O Hf Hf O O O O Hf Hf O O Hf O O Hf O O O O O Hf O O Hf O Hf O Hf O O O O Hf O O O Hf O O O O Hf Ti O O O O O Pr Ti O O Pr", "tags": "01110100000101101000111101010101000000001111011110100011100101011101100111221122212122111222121122112212222111121121112212121211122222121122112111111111111", "positions_angstrom": [[0.079, 10.281, 7.782], [6.978, 4.362, 11.825], [8.902, 6.52, 12.967], [0.974, 3.436, 9.936], [1.404, 2.57, 7.578], [6.373, 3.597, 9.119], [5.028, 10.358, 7.146], [2.867, 2.865, 5.468], [10.083, 4.404, 7.802], [9.795, 4.608, 6.19], [2.537, 8.238, 8.55], [6.277, 5.233, 8.92], [1.362, 2.436, 5.957], [8.19, 5.109, 12.57], [3.816, 8.812, 10.947], [9.0, 10.304, 5.623], [9.428, 9.886, 11.962], [5.268, 10.115, 8.725], [1.043, 3.939, 8.378], [8.203, 4.44, 5.839], [8.59, 9.328, 9.566], [5.924, 5.621, 11.456], [1.06, 1.064, 11.704], [0.619, 9.376, 10.039], [4.459, 1.349, 6.843], [8.24, 7.401, 14.153], [0.972, 0.906, 5.566], [5.756, 7.788, 9.791], [0.024, 10.211, 6.144], [3.458, 2.587, 12.024], [4.045, 9.175, 6.613], [4.003, 1.877, 10.615], [6.815, 3.069, 7.622], [0.403, 8.743, 5.623], [2.076, 5.134, 7.983], [9.358, 0.05, 8.834], [3.682, 5.298, 8.205], [0.218, 3.483, 5.43], [10.279, 6.094, 5.74], [7.656, 1.917, 5.503], [5.506, 6.223, 9.976], [1.951, 4.157, 14.099], [6.148, 3.43, 12.837], [2.64, 1.489, 9.77], [0.621, 7.326, 6.363], [3.966, 5.64, 9.776], [5.045, 2.833, 9.759], [5.236, 9.393, 10.27], [6.738, 9.488, 11.336], [2.228, 7.192, 6.153], [0.416, 4.753, 14.439], [4.264, 2.882, 6.314], [7.805, 0.562, 6.368], [8.265, 0.832, 7.913], [0.521, 9.958, 11.608], [7.384, 3.549, 10.441], [8.708, 7.455, 11.595], [6.435, 10.212, 6.364], [4.238, 3.925, 7.571], [2.601, 7.945, 11.638], [4.31, 6.599, 7.451], [1.587, 7.149, 10.559], [3.308, 7.849, 7.161], [1.074, 1.809, 10.192], [1.116, 8.001, 9.24], [10.116, 1.234, 9.71], [7.058, 3.302, 6.051], [8.307, 8.976, 11.141], [3.19, 6.918, 12.693], [5.545, 3.432, 5.434], [0.199, 7.421, 7.948], [10.143, 3.354, 14.088], [10.403, 9.464, 16.345], [4.157, 7.568, 18.913], [4.217, 3.724, 21.045], [0.335, 3.727, 22.519], [4.465, 10.444, 15.801], [7.572, 5.593, 18.711], [5.632, 5.479, 20.562], [3.102, 5.474, 20.757], [2.777, 0.223, 22.567], [4.949, 8.442, 16.669], [6.88, 1.973, 22.145], [2.961, 7.644, 17.398], [8.354, 5.474, 20.757], [6.881, 8.973, 22.145], [5.303, 1.548, 16.512], [10.385, 5.98, 13.464], [7.836, 1.848, 18.047], [8.026, 7.223, 22.569], [5.586, 3.727, 22.517], [5.63, 1.977, 20.559], [2.984, 3.555, 17.121], [1.632, 8.972, 22.146], [2.391, 1.91, 15.925], [9.273, 4.098, 18.843], [1.631, 5.473, 22.147], [4.218, 7.224, 21.046], [6.901, 7.272, 19.325], [5.994, 9.645, 14.694], [1.631, 1.973, 22.145], [0.335, 0.227, 22.518], [5.094, 0.127, 18.758], [9.468, 3.724, 21.045], [9.467, 7.226, 21.045], [0.335, 7.229, 22.521], [0.38, 1.978, 20.561], [2.631, 9.627, 16.432], [9.74, 0.125, 18.9], [9.641, 8.814, 17.996], [0.494, 5.483, 17.985], [3.104, 8.973, 20.757], [9.388, 6.799, 18.698], [6.255, 4.675, 15.971], [8.027, 0.223, 22.568], [6.376, 4.137, 17.935], [6.807, 7.871, 15.441], [4.1, 3.19, 18.674], [2.776, 7.221, 22.57], [3.103, 1.976, 20.756], [7.668, 3.47, 15.421], [8.353, 8.975, 20.757], [2.33, 1.989, 13.759], [2.777, 3.723, 22.57], [1.07, 7.64, 17.969], [9.467, 0.225, 21.044], [3.945, 0.844, 14.057], [5.884, 2.027, 18.353], [7.675, 8.873, 17.26], [4.216, 0.225, 21.044], [5.585, 0.228, 22.518], [0.382, 5.479, 20.562], [8.353, 1.975, 20.755], [5.584, 7.227, 22.52], [5.921, 8.745, 18.504], [0.382, 8.977, 20.561], [0.184, 5.235, 16.002], [1.025, 0.539, 14.213], [6.882, 5.473, 22.146], [5.632, 8.977, 20.562], [7.295, 6.255, 16.786], [1.129, 3.516, 18.033], [8.027, 3.723, 22.569], [9.756, 2.115, 18.338], [8.977, 2.313, 15.038], [5.729, 6.288, 14.749], [10.182, 1.645, 16.45], [4.882, 0.544, 11.003], [1.579, 9.025, 12.388], [8.26, 1.123, 14.028], [6.223, 0.941, 13.041], [1.088, 0.282, 15.943], [2.578, 5.64, 17.329], [4.336, 4.132, 15.662], [4.13, 5.051, 13.299]]}, "structure_after_r2SCAN": {"cell_angstrom": [10.5, 10.5, 28.0], "elements": "O Si Si O O Si Si O O Si O O Si O O O O O Si O O O O O O O O O Si O O Si O O O Si Si O O O Si O O O Si O O Si O O Si Si Si O Si O O O O Si O O Si Si Si O Si Si O O O O O O Hf O Hf Hf O O O O Hf Hf O Hf O O O O O O Hf Hf O O Hf Hf O O Hf O O Hf Hf O O O O Hf Hf O O Hf O O Hf O O O O O Hf O O Hf O Hf O Hf O O O O Hf O O O Hf O O O O Hf Ti O O O O O Pr Ti O O Pr", "tags": "01110100000101101000111101010101000000001111011110100011100101011101100111221122212122111222121122112212222111121121112212121211122222121122112111111111111", "positions_angstrom": [[0.079, 10.281, 7.782], [6.926, 4.279, 11.797], [8.939, 6.401, 12.682], [1.028, 3.402, 9.924], [1.404, 2.57, 7.578], [6.341, 3.548, 9.099], [5.028, 10.358, 7.146], [2.867, 2.865, 5.468], [10.083, 4.404, 7.802], [9.795, 4.608, 6.19], [2.537, 8.238, 8.55], [6.284, 5.182, 8.886], [1.362, 2.436, 5.957], [8.202, 4.973, 12.434], [3.863, 8.698, 10.922], [9.0, 10.304, 5.623], [9.441, 9.711, 11.917], [5.268, 10.115, 8.725], [1.043, 3.939, 8.378], [8.203, 4.44, 5.839], [8.574, 9.322, 9.507], [5.903, 5.528, 11.392], [1.108, 1.0, 11.569], [0.622, 9.359, 10.029], [4.459, 1.349, 6.843], [8.254, 7.268, 13.85], [0.972, 0.906, 5.566], [5.791, 7.736, 9.722], [0.024, 10.211, 6.144], [3.451, 2.487, 11.875], [4.045, 9.175, 6.613], [3.982, 1.77, 10.477], [6.815, 3.069, 7.622], [0.403, 8.743, 5.623], [2.076, 5.134, 7.983], [9.358, 0.05, 8.834], [3.682, 5.298, 8.205], [0.218, 3.483, 5.43], [10.279, 6.094, 5.74], [7.656, 1.917, 5.503], [5.535, 6.183, 9.933], [1.854, 3.946, 13.891], [6.107, 3.419, 12.908], [2.634, 1.39, 9.618], [0.621, 7.326, 6.363], [3.977, 5.611, 9.777], [5.003, 2.766, 9.673], [5.258, 9.325, 10.238], [6.727, 9.422, 11.283], [2.228, 7.192, 6.153], [0.285, 4.486, 13.993], [4.264, 2.882, 6.314], [7.805, 0.562, 6.368], [8.265, 0.832, 7.913], [0.526, 9.885, 11.636], [7.299, 3.428, 10.442], [8.683, 7.328, 11.329], [6.435, 10.212, 6.364], [4.238, 3.925, 7.571], [2.621, 7.873, 11.609], [4.31, 6.599, 7.451], [1.592, 7.098, 10.52], [3.308, 7.849, 7.161], [1.089, 1.757, 10.074], [1.115, 7.993, 9.236], [10.091, 1.256, 9.676], [7.058, 3.302, 6.051], [8.295, 8.903, 11.06], [3.124, 6.874, 12.722], [5.545, 3.432, 5.434], [0.199, 7.421, 7.948], [10.154, 3.079, 13.428], [10.155, 9.037, 15.762], [3.814, 7.123, 18.282], [3.839, 3.273, 20.378], [-0.043, 3.276, 21.852], [4.285, 10.016, 15.473], [7.298, 5.116, 18.008], [5.254, 5.028, 19.895], [2.724, 5.023, 20.09], [2.398, -0.228, 21.9], [4.678, 7.895, 16.057], [6.502, 1.522, 21.478], [2.659, 7.241, 16.749], [7.976, 5.023, 20.09], [6.503, 8.522, 21.478], [5.27, 1.272, 15.683], [10.433, 5.822, 13.073], [7.561, 1.382, 17.495], [7.648, 6.771, 21.902], [5.208, 3.276, 21.85], [5.251, 1.526, 19.893], [2.732, 3.262, 16.529], [1.254, 8.52, 21.48], [2.134, 1.548, 15.533], [8.955, 3.664, 18.21], [1.253, 5.022, 21.48], [3.84, 6.773, 20.379], [6.549, 6.745, 18.696], [5.802, 9.321, 14.313], [1.253, 1.522, 21.478], [-0.043, -0.224, 21.851], [4.792, -0.329, 17.698], [9.09, 3.273, 20.378], [9.089, 6.774, 20.378], [-0.044, 6.777, 21.854], [0.002, 1.527, 19.894], [2.378, 9.237, 15.947], [9.441, -0.303, 18.27], [9.409, 8.372, 17.427], [0.22, 5.081, 17.47], [2.726, 8.522, 20.09], [9.078, 6.388, 18.122], [6.185, 4.188, 15.18], [7.648, -0.228, 21.901], [6.136, 3.673, 17.199], [6.606, 7.486, 14.911], [3.841, 2.81, 18.059], [2.398, 6.77, 21.903], [2.725, 1.525, 20.089], [7.841, 3.077, 15.061], [7.975, 8.524, 20.09], [2.15, 1.724, 13.458], [2.399, 3.272, 21.904], [0.782, 7.227, 17.403], [9.089, -0.226, 20.377], [3.608, 0.42, 13.733], [5.64, 1.662, 17.603], [7.412, 8.401, 16.726], [3.838, -0.226, 20.377], [5.206, -0.223, 21.851], [0.004, 5.027, 19.896], [7.975, 1.524, 20.088], [5.206, 6.776, 21.854], [5.63, 8.223, 17.876], [0.003, 8.526, 19.894], [-0.177, 4.853, 15.515], [0.684, 0.289, 13.764], [6.504, 5.022, 21.48], [5.254, 8.526, 19.895], [7.125, 5.779, 16.123], [0.895, 3.162, 17.509], [7.649, 3.272, 21.902], [9.476, 1.697, 17.752], [9.037, 1.962, 14.403], [5.645, 5.904, 14.129], [9.997, 1.225, 15.926], [4.85, 0.466, 10.934], [1.624, 8.956, 12.34], [8.146, 0.892, 13.407], [5.944, 0.818, 13.029], [0.84, -0.152, 15.461], [2.268, 5.271, 16.691], [4.196, 3.771, 15.106], [3.887, 4.818, 12.908]]}, "notes_on_the_results": {"known_limit": "Where our DFT code holds a lanthanide's 4f shell in the core, it uses pslibrary's PAW files with an added f projector. That projector was set by agreement with VASP, so a repeat in VASP isn't wholly independent. "}, "run_times": ["melt and quench of 2 cells with the learned potential PET-MAD, 64 runs (155 atoms): 2,982 to 7,378 s each on 4 vCPUs (AMD EPYC, Intel Xeon).", "r²SCAN relaxation in our DFT code, 128 runs (155 atoms): 131 to 1,157 s each on 16 vCPUs (AMD EPYC, Intel Xeon).", "HSE06 single point in our DFT code, 4 runs (155 atoms): 582 to 663 s each on 16 vCPUs (AMD EPYC)."]}